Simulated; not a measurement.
{"formula": "La4NiCo3O12", "space_group": "P-1", "property": "refractive index and optical absorption", "method": {"name": "r²SCAN+U by independent particles, moved to HSE06's gap, without excitons, local fields, phonons or spin–orbit coupling", "program": "dft", "known_error": "We have no test on magnets, and in our tests on 54 other crystals with direct gaps over 1.2 eV, it missed the refractive index measured below the gap by 3% on average."}, "notes": ["In a magnet one shift for all transitions is crude, and those within an ion's own shell, which colour many such crystals, are missing. r²SCAN+U misplaces the f levels of La, so the transitions from or to them are unreliable.", "The onsets share the error of HSE06's gap. In our tests on 44 magnetic insulators of 3d metals, HSE06 missed the measured gap, mostly an edge of absorption, by 0.7 eV on average, and was usually too wide.", "Coordinates of k are in the reciprocal axes of the conventional cell.", "The remaining notes are on the crystal's structure and ground state.", "In our tests on oxides, the gap in r²SCAN with a U missed measured ones by 0.5 eV on average, and was about as often too wide as too narrow.", "r²SCAN+U can choose the wrong magnetic order, or give one to a crystal that really has none."], "values": {"refractive_index_at_long_wavelengths": 2.63, "electronic_permittivity": 6.94, "refractive_index_at_589_nm": 3.5, "refractive_index_at_589_nm_by_polarisation": {"nearly perpendicular to the ab plane": 3.03, "at 11° from a": 3.69, "at 12° from b": 3.74}, "birefringence_at_long_wavelengths": 0.176, "birefringence_at_589_nm": 0.702, "abbe_number": null, "onset_of_direct_absorption_at_1_per_μm_eV": 2.04, "onset_above_band_gap_eV": 0.39, "onset_of_direct_absorption_at_10_per_μm_eV": 2.2, "direct_absorption_at_589_nm_per_μm": 4.8, "efficiency_of_an_ideal_solar_cell_0.5_μm_thick_by_direct_absorption_percent": 17.1}, "structure": {"cell": {"a": 5.421, "b": 5.471, "c": 7.757, "alpha": 89.96, "beta": 90.13, "gamma": 90.68}, "sites": [["La", "2i", 0.0172, 0.5003, 0.249], ["La", "2i", 0.4788, 0.9928, 0.7513], ["Ni", "1a", 0, 0, 0], ["Co", "1b", 0, 0, 0.5], ["Co", "1e", 0.5, 0.5, 0], ["Co", "1h", 0.5, 0.5, 0.5], ["O", "2i", 0.0058, 0.0637, 0.744], ["O", "2i", 0.2215, 0.7318, 0.5363], ["O", "2i", 0.2376, 0.7204, 0.9659], ["O", "2i", 0.2765, 0.2294, 0.4677], ["O", "2i", 0.277, 0.2402, 0.0364], ["O", "2i", 0.4946, 0.5662, 0.2435]], "relaxed_in": "r²SCAN+U (U = 2.4 eV on Ni and 2.3 eV on Co)", "starting_structure": "a guess, made by putting other elements into another crystal's structure, and relaxing or resizing it with learned potentials"}, "ground_state": {"method": "r²SCAN+U", "program": "dft", "energy_above_hull_meV_per_atom": 2, "magnetic_order": "ferromagnetic", "kind_of_order_is_decided_in_this_method": false}, "notes_on_the_results": {"notes": ["Every transition is moved up by 0.87 eV, which makes the least direct gap 1.99 eV, as in HSE06. The band gap in HSE06 is 1.64 eV, and without phonons nothing is absorbed between the two. The calculated cell is nearly 2 copies of a smaller one, whose bands it folds together, so the least direct gap here may be an indirect gap of that smaller cell.", "The transition across r²SCAN+U's least direct gap, at the zone-boundary point k = (0, 0.5, 0.5) in this cell's folded zone, is weak: its Kane energy 2|p|²/m is 0.15 eV, as a mean over polarisations. The first transition at that point whose mean Kane energy is 1 eV or more lies 0.14 eV higher.", "Some polarisation reaches 1 per μm at 2.02 eV, and at 2.22 eV all of them do, a spread of 0.20 eV. The first polarisation lies at 42° from a and the last nearly perpendicular to the ab plane, 88° apart.", "Up to 9 eV, the mean ε₂, smoothed by 0.1 eV, has peaks of 7.7 at 2.5 eV, 5.7 at 3.9 eV and 4.8 at 7.3 eV.", "Light of 589 nm lies above the direct gap, so the index there is the real part of a complex one, which we haven't tested and which can change fast with the wavelength. The mean index doesn't rise from 656 nm to 486, where it is 3.09 and 2.80, so it has no Abbe number.", "Sunlight (AM1.5G) offers 24.3 mA/cm² above the band gap of 1.64 eV, of which a film 500 nm thick on a mirror, with no reflection at its front, absorbs 13.9 by direct transitions. With only the radiative loss of a perfect absorber with that gap, a film's efficiency would be 17.1%."]}, "run_times": {"this_property": ["HSE06 single point with band energies (20 atoms, 32 k-points, bands at 2 k-points, spin-polarised): 2.0 min on 16 vCPUs (AMD EPYC).", "r²SCAN+U single point with independent-particle optics (20 atoms, 196 k-points, 218 bands, k·p interpolation between the k-points, spin-polarised): 3.0 min on 16 vCPUs (AMD EPYC).", "r²SCAN+U single point with independent-particle optics (20 atoms, 196 k-points, 1 k-point for the optics, 94 empty bands, spin-polarised): 3.8 min on 16 vCPUs (AMD EPYC).", "Together these used 2.3 vCPU-hours."]}}